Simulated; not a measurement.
{"formula": "C32H28MnO10", "space_group": "P-1", "property": "effective masses", "method": {"name": "r²SCAN+rVV10 without spin–orbit coupling or phonons, as the bare bands' conductivity masses, averaged over each edge's carriers at 300 K", "program": "The DFT code and BoltzTraP2 26.3.1", "known_error": "We have no test on magnets or on bands as narrow as its electrons' and holes', whose masses depend strongly on the functional, and whose real carriers often hop as small polarons."}, "notes": ["A carrier's mass is the harmonic mean over directions.", "The distance to the next band is the least at one k-point, among the states within 0.1 eV of the edge.", "The moments are held in their order, which a real crystal may have lost at 300 K. Another order, even of nearly the same energy, can halve or double a heavy mass.", "Values are capped at 50 mₑ. A heavier mass is only rough, and the interpolation's noise can make it far too light.", "The remaining notes are on the crystal's structure and ground state.", "Without a U, the gap in r²SCAN+rVV10 of a compound with moments on an open d shell can be several times too narrow.", "r²SCAN+rVV10 can choose the wrong magnetic order, or give one to a crystal that really has none."], "caution": "Some of these results are doubtful; see the notes after them.", "structure": {"cell": {"a": 4.534, "b": 11.43, "c": 13.366, "alpha": 90.19, "beta": 96.56, "gamma": 99.38}, "sites": [["Mn", "1a", 0, 0, 0], ["H", "2i", -0.033, 0.558, 0.9075], ["H", "2i", 0.0053, 0.0622, 0.7347], ["H", "2i", 0.1532, 0.7985, 0.3962], ["H", "2i", 0.1092, 0.6933, 0.9788], ["H", "2i", 0.1763, 0.5187, 0.7628], ["H", "2i", 0.2472, 0.1781, 0.1318], ["H", "2i", 0.2343, 0.6802, 0.1576], ["H", "2i", 0.2978, 0.2376, 0.494], ["H", "2i", 0.3461, 0.6317, 0.9031], ["H", "2i", 0.2831, 0.0514, 0.4224], ["H", "2i", 0.381, 0.8453, 0.5898], ["H", "2i", 0.3979, 0.5386, 0.284], ["H", "2i", 0.4898, 0.109, 0.0937], ["H", "2i", 0.4923, 0.9679, 0.6763], ["C", "2i", 0.0101, 0.325, 0.2654], ["C", "2i", 0.0459, 0.5347, 0.6032], ["C", "2i", 0.0492, 0.2274, 0.6559], ["C", "2i", 0.0829, 0.5735, 0.706], ["C", "2i", 0.0796, 0.3914, 0.4713], ["C", "2i", 0.1161, 0.4247, 0.5741], ["C", "2i", 0.115, 0.6441, 0.9095], ["C", "2i", 0.1356, 0.1495, 0.7285], ["C", "2i", 0.1556, 0.2561, 0.3387], ["C", "2i", 0.1845, 0.2883, 0.4383], ["C", "2i", 0.2148, 0.3416, 0.6506], ["C", "2i", 0.3931, 0.1827, 0.7966], ["C", "2i", 0.4272, 0.0969, 0.3691], ["C", "2i", 0.4394, 0.7044, 0.2086], ["C", "2i", 0.47, 0.3742, 0.7201], ["C", "2i", 0.4907, 0.0966, 0.8716], ["O", "2i", -0.0111, 0.2837, 0.1694], ["O", "2i", 0.2461, 0.8811, 0.0838], ["O", "2i", 0.2604, 0.1631, 0.3002], ["O", "2i", 0.3163, 0.1487, 0.0719], ["O", "2i", 0.3027, 0.0032, 0.8844]], "relaxed_in": "r²SCAN+rVV10", "starting_structure": "a measured one from the Crystallography Open Database"}, "values": {"electron_mass_mₑ": 14, "electron_masses_by_direction_mₑ": {"at 3° from a": 5.7, "at 5° from the normal to the ac plane": 31, "at 3° from the normal to the ab plane": "over 50"}, "electron_mass_within_layers_mₑ": 10, "electron_density_of_states_mass_mₑ": 6.8, "effective_density_of_conduction_states_at_300_K_per_cm3": 4.4e+20, "distance_to_the_next_conduction_band_of_its_spin_eV": 0.01, "hole_mass_mₑ": "over 50", "hole_masses_by_direction_mₑ": {"at 7° from a": "over 50", "at 9° from [11−1]": "over 50", "at 4° from [111]": "over 50"}, "hole_mass_within_layers_mₑ": "over 50", "hole_density_of_states_mass_mₑ": 14, "effective_density_of_valence_states_at_300_K_per_cm3": 1.3e+21, "distance_to_the_next_valence_band_of_its_spin_eV": 0.32}, "ground_state": {"method": "r²SCAN+rVV10", "program": "dft", "energy_above_hull_meV_per_atom": 194, "magnetic_order": "antiferromagnetic"}, "notes_on_the_results": {"notes": ["Electrons: 5.74 mₑ at 3° from a, 31.1 at 5° from the normal to the ac plane and 300 at 3° from the normal to the ab plane, with a harmonic mean of 14.3. Within the layers the mass runs from 5.74 mₑ at 2° from a to 58 at 3° from [01−1], with a harmonic mean of 10.5, or 10.3 with the heavier counted as 50. Their density-of-states mass, with all bands and valleys, is 6.77 mₑ. At the edge's own wavevector, the next band of its spin lies 0.16 eV higher. Among the states within 0.1 eV of the edge, that vertical distance falls to about 0.01 eV.", "Holes: 2500 mₑ at 7° from a, 4100 at 9° from [11−1] and 13000 at 4° from [111], with a harmonic mean of 4200. Within the layers the mass runs from 2500 mₑ at 6° from a to 4100 at 7° from [11−1], with a harmonic mean of 3100. Their density-of-states mass, with all bands and valleys, is 14.2 mₑ. At the edge's own wavevector, the next band of its spin lies 0.33 eV lower. Among the states within 0.1 eV of the edge, that vertical distance falls to about 0.32 eV.", "The gap of these bands, 1.46 eV, is well under HSE06's, 2.71, so their edges may be other states than the real ones, or have other shapes.", "The magnetic cell is twice as large as the crystal's primitive cell. That folds the bands, so the next band can be the same one, brought from another wavevector.", "A check of the slopes at some points suggests that the interpolation makes the electrons about 11% too heavy.", "The remaining notes are on the crystal's structure and ground state.", "Its volume ends 5% smaller than in the measured structure from which it began. The calculation leaves out thermal and zero-point expansion."]}, "run_times": {"this_property": ["r²SCAN+rVV10 single point with band energies, 4 runs (142 atoms, 32 k-points, spin-polarised): from 2.1 min (bands at 26 k-points) to 13 min (bands at 320 k-points) on 16 vCPUs (AMD EPYC), summing to 33 min.", "BoltzTraP2, band interpolation and Boltzmann transport (142 atoms, 8 bands, 116 irreducible k-points): 2 s on 4 vCPUs (AMD EPYC).", "Together these used 8.9 vCPU-hours."]}}